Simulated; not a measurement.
{"formula": "Y2Si2O7", "space_group": "P2_1/m", "property": "thermal expansion", "method": {"name": "the quasi-harmonic approximation to first order (Grüneisen's relation), by finite displacements in r²SCAN", "program": "The DFT code for the forces and stresses, with our own scripts for the phonons and their sums", "known_error": "In our test of r²SCAN on 31 insulators without moments, mostly simple and all bonded in three dimensions, which left out unsettled results, the mean coefficient near 300 K was typically 9% from the measured one, and nine in ten were within 20%."}, "notes": ["Wavevectors q are in the reciprocal axes of the conventional cell.", "The remaining notes are on the crystal's structure and ground state.", "A real form can lie above another if it is made at high pressure or temperature. DFT can also misrank two forms, as r²SCAN puts rutile above anatase, and hcp Co above bcc.", "The gap in r²SCAN is typically 20 to 30% too narrow, by our tests."], "caution": "The crystal's structure or ground state is in some doubt; see the notes after the results.", "values": {"mean_linear_expansion_at_300_K_1e-6_per_K": null}, "structure": {"cell": {"a": 5.039, "b": 8.074, "c": 7.342, "beta": 108.82}, "sites": [["Y", "4f", 0.2296, 0.0079, 0.2521], ["Si", "2e", 0.1532, 0.25, 0.5732], ["Si", "2e", 0.7131, 0.25, 0.1326], ["O", "2e", 0.4279, 0.25, 0.1856], ["O", "2e", 0.9288, 0.25, 0.6872], ["O", "2e", 0.9897, 0.25, 0.3354], ["O", "4f", 0.2173, 0.5847, 0.9663], ["O", "4f", 0.3305, 0.0805, 0.5934]], "relaxed_in": "r²SCAN", "starting_structure": "a calculated one from the Materials Project"}, "ground_state": {"method": "r²SCAN", "program": "dft", "energy_above_hull_meV_per_atom": 6, "magnetic_order": "none"}, "notes_on_the_results": {"notes": ["The expansion isn't settled, since its modes vary too much over the zone: a set of wavevectors and a finer one give mean linear coefficients of 5.6 and 5.9 × 10⁻⁶/K, and differ by up to 1.8 in one direction. The numbers that follow may be far off, and aren't counted as results. The phonons are frozen waves at 2 special wavevectors, in supercells of up to 44 atoms, with the crystal pulled and pushed by up to 0.8%. As a check, a set that samples the zone more coarsely (one special wavevector, in a supercell of 44 atoms) gives a mean coefficient of 5.6 × 10⁻⁶/K and a mean Grüneisen parameter of 0.86, both at 300 K. In one direction the two sets' coefficients differ by up to 1.8 × 10⁻⁶/K. Both sets were chosen by the learned potential PET-OMat, which gives 12.6 × 10⁻⁶/K for the mean coefficient at 300 K, on a structure that the potential relaxed and DFT didn't.", "At 300 K the mean linear coefficient is 5.9 × 10⁻⁶/K: 3.5 along a, 7.3 along b and 4.7 along c. The mean coefficient is 2.4 at 100 K, 4.8 at 200 K, 6.6 at 400 K, 7.0 at 500 K, 7.4 at 700 K, 7.6 at 1000 K and 7.7 at 1300 K, and averages 7.1 from 300 to 1000 K. The modes and the stiffness are kept as at 0 K, so above 300 K a real crystal's coefficient usually rises further than these do.", "At 300 K the coefficient is the mean Grüneisen parameter, 0.91, times the heat capacity, 2.20 J/(K cm³), over three times the bulk modulus, 112.2 GPa by Reuss's bound, all at the volume that zero-point motion gives at 0 K. The first two multiply to the thermal pressure coefficient, by which the pressure rises at fixed volume: 2.00 MPa/K. The full quasi-harmonic approximation, which lets the crystal soften as it swells and here, as a simplification, takes each frequency as a straight line in the strain, gives 6.1 × 10⁻⁶/K, and in insulators tends to overshoot.", "The lowest third of the modes, at 169 cm⁻¹ on average and with 46% of their kinetic energy on Y, have a Grüneisen parameter of 0.90, and add 2.7 × 10⁻⁶/K to the mean coefficient. For the middle third (363 cm⁻¹, 78% on O) those are 1.09 and 2.7, and for the highest (819 cm⁻¹, 68% on O) 0.51 and 0.6. In the coarser set of wavevectors the parameters differ from these by up to 0.16, and the frequencies by up to 1%. Modes with a negative Grüneisen parameter cancel 3% of what the rest adds. In the coarser set that share is 7%.", "In so low a symmetry the expansion's principal directions needn't be the cell's axes. The three principal coefficients are 1.6, 7.3 and 9.0 × 10⁻⁶/K at 300 K. The lowest lies at 31° to a, 90° to b and 41° to c, and the highest at 59° to a, 90° to b and 49° to c. At that rate β changes by −0.39° for each 1000 K.", "Zero-point motion changes the static crystal's volume by +0.66%, and warming to 300 K by a further +0.30%, which makes 12.97 Å³ per atom. That takes the bulk modulus from the static crystal's 114.3 GPa to 111.2. The heat capacity at 300 K is 17.2 J/(K·mol of atoms) at constant volume, and 17.2 at constant pressure.", "The calculated modes' frequencies follow, in cm⁻¹ at the volume of 0 K, with each one's Grüneisen parameter under an even pressure in brackets. At q = (0, 1/2, 0), which stands for 50.0% of the zone: 2 × 74 (−0.26), 2 × 99 (1.53), 2 × 126 (1.11), 2 × 133 (1.15), 2 × 160 (1.01), 2 × 177 (0.40), 2 × 183 (0.67), 2 × 199 (2.11), 2 × 222 (0.54), 2 × 228 (1.39), 2 × 234 (1.83), 2 × 247 (0.51), 2 × 272 (1.67), 2 × 287 (1.88), 2 × 330 (0.58), 2 × 341 (0.87), 2 × 373 (1.24), 2 × 388 (1.38), 2 × 407 (0.96), 2 × 426 (0.00), 2 × 457 (1.23), 2 × 482 (0.29), 2 × 510 (0.19), 2 × 530 (0.75), 2 × 594 (0.66), 2 × 639 (0.37), 2 × 847 (0.57), 2 × 912 (0.49), 2 × 960 (0.55), 2 × 968 (0.57), 2 × 984 (0.58), 2 × 1017 (0.58), 2 × 1055 (0.54). At q = (1/2, 1/2, 0), which stands for 50.0% of the zone: 2 × 98 (−0.92), 2 × 117 (0.63), 2 × 141 (1.40), 2 × 149 (0.32), 2 × 157 (1.11), 2 × 164 (1.12), 2 × 186 (0.98), 2 × 207 (0.81), 2 × 210 (−0.01), 2 × 218 (1.36), 2 × 234 (1.64), 2 × 241 (1.30), 2 × 271 (1.87), 2 × 291 (2.09), 2 × 300 (2.06), 2 × 345 (0.74), 2 × 359 (0.67), 2 × 379 (1.01), 2 × 398 (1.41), 2 × 437 (0.35), 2 × 461 (0.97), 2 × 506 (0.19), 2 × 517 (0.50), 2 × 546 (0.57), 2 × 572 (0.52), 2 × 612 (0.33), 2 × 848 (0.57), 2 × 919 (0.44), 2 × 966 (0.59), 2 × 970 (0.60), 2 × 995 (0.62), 2 × 1012 (0.48), 2 × 1040 (0.55).", "In DFT the crystal has no imaginary mode at the wavevectors that were calculated for these numbers, near the volume that zero-point motion gives it. It is stable throughout the zone in the learned potential PET-OMat, on a structure that the potential relaxed and DFT didn't. But in the learned potentials PET-OMAD and PET-MAD, which relax the structure in place of DFT, the crystal has imaginary modes of 36i and 39i cm⁻¹ at rest or under a slight strain. None of the distortions that DFT tried, which a separate search in learned potentials chose and which were frozen in with nothing relaxed, lowers its energy by as much as 0.3 meV per atom. If it has a very soft mode after all, so few wavevectors miss what that adds. Left out are defects, melting and other changes of phase, and any anharmonicity beyond the modes' shift with strain.", "A separate calculation of its harmonic spectrum, by frozen waves, found no imaginary mode at its own wavevectors.", "The remaining notes are on the crystal's structure and ground state.", "The crystal lies 6 meV per atom above another structure of this formula, a measured one (COD 2013549) in space group C2/m."]}, "run_times": {"this_property": ["The learned potential PET-OMAD, relaxation, and quasi-harmonic phonons in supercells (22-atom unit cell): 2.2 min on 16 vCPUs (Intel Xeon).", "The learned potential PET-MAD, relaxation, and quasi-harmonic phonons in supercells (22-atom unit cell): 5.0 min on 16 vCPUs (AMD EPYC).", "The learned potential PET-OMat, relaxation, and quasi-harmonic phonons in supercells (22-atom unit cell): 3.0 min on 16 vCPUs (AMD EPYC).", "The learned potential PET-MAD, search for soft phonons and shears in small supercells, with nothing relaxed (22-atom unit cell, 8 irreducible q-points): 60 s on 4 vCPUs (Intel Xeon).", "The learned potential PET-OMat, search for soft phonons and shears in small supercells, with nothing relaxed (22-atom unit cell, 8 irreducible q-points): 45 s on 4 vCPUs (Intel Xeon).", "r²SCAN single point, 499 runs: from 5 s (22 atoms, 90 k-points) to 23 s (44 atoms, 3×3×3 k-mesh) on 16 vCPUs, summing to 1.8 h.", "Together these used 32 vCPU-hours."]}}